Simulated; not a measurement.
{"formula": "CaSO4", "space_group": "Cmcm", "property": "electric field gradients and quadrupole couplings", "method": {"name": "r²SCAN", "program": "dft", "known_error": "In our tests on 74 crystals, 83 quadrupole couplings of various elements lay typically 10% from the measured ones, and within 25% four times in five, though small ones can be far off."}, "notes": ["The gradients are for atoms at rest. Vzz is the tensor's principal value of largest size. A coupling is the size of eQVzz/h, for the isotope's tabulated quadrupole moment Q (Stone, IAEA, INDC(NDS)-0833, 2021). A site's number counts its element's sites in the structure's order.", "The remaining notes are on the crystal's structure and ground state.", "The gap in r²SCAN is typically 20 to 30% too narrow, by our tests."], "values": {"sites": {"Ca": {"Vzz_1e21_V_per_m2": -1.42, "asymmetry": 0.73, "isotope": "43Ca", "quadrupole_coupling_size_MHz": 1.4, "highest_NQR_line_MHz": 0.283}, "S": {"Vzz_1e21_V_per_m2": -0.56, "asymmetry": 0.22, "isotope": "33S", "quadrupole_coupling_size_MHz": 0.948, "highest_NQR_line_MHz": 0.478}, "O1": {"Vzz_1e21_V_per_m2": 13.4, "asymmetry": 0.08, "Vzz_axis": "towards a neighbouring S", "isotope": "17O", "quadrupole_coupling_size_MHz": 8.32, "highest_NQR_line_MHz": 2.49}, "O2": {"Vzz_1e21_V_per_m2": 13.0, "asymmetry": 0.19, "Vzz_axis": "towards a neighbouring S", "isotope": "17O", "quadrupole_coupling_size_MHz": 8.05, "highest_NQR_line_MHz": 2.4}}}, "structure": {"cell": {"a": 7.005, "b": 6.204, "c": 7.012}, "sites": [["Ca", "4c", 0, 0.1494, 0.25], ["S", "4c", 0, 0.6531, 0.25], ["O", "8f", 0, 0.2037, 0.5812], ["O", "8g", 0.1702, 0.5121, 0.25]], "relaxed_in": "r²SCAN", "starting_structure": "a measured one from the Crystallography Open Database"}, "ground_state": {"method": "r²SCAN", "program": "dft", "energy_above_hull_meV_per_atom": 0, "magnetic_order": "none"}, "notes_on_the_results": {"notes": ["By Löwdin's projections, O1's p orbital along the axis of Vzz holds 1.45 electrons, and the two across it 1.78 each on average; O2's p orbital along the axis of Vzz holds 1.45 electrons, and the two across it 1.78 each on average. These counts move charge from anions to cations, so they compare only between sites with like neighbours, and to about 0.03 electron. They can explain a change of tens of percent in a gradient, but no smaller one."]}, "run_times": {"this_property": ["r²SCAN single point with electric field gradients (12 atoms, 256 k-points): 4 s on 4 vCPUs (AMD EPYC).", "r²SCAN single point (12 atoms, 256 k-points): 7 s on 4 vCPUs (AMD EPYC).", "Together these used 44 vCPU-seconds."]}}